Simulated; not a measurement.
{"material": "amorphous Ti₆₁Ta₂₈Nb₆Ba₅ oxide", "family": "optical oxide films and glasses", "design": {"base": "Ti", "second": "Ta", "second_percent": 28, "third": "Ba", "third_percent": 5, "fourth": "Nb", "fourth_percent": 6}, "nominal_atomic_percent": {"Ba": 1.6, "Nb": 1.92, "O": 67.95, "Ta": 8.97, "Ti": 19.55}, "method": "One cell of this glass, which learned potentials quenched from the melt and DFT then relaxed. One cell's values scatter about the glass's. Springs kept the hot anions from pairing. So fast a quench leaves more disorder than a real glass has, and the composition may really crystallise or unmix. VASP then calculated the cells in r²SCAN+rVV10 at one k-point, without spin. A cell counts as relaxed if no force is over 0.15 eV/Å. A learned potential proposes how the ions follow a strain or a field, and directions in which it slides are pinned. That can leave one cell's modulus a fifth too high. The moduli are Voigt's averages, an upper bound. Neighbours are counted within 1.32 times the cation's usual distance to its three nearest anions, and their means are over the cations. The mean bond length averages each kind of bond's median. The formation energy is from the elements' crystals and molecules, whose runs had their own cutoff and k-meshes, with no correction. The electrons' responses are plain r²SCAN's. The spectrum is of independent electrons on a finer mesh, with the empty bands raised by HSE06's shift. Tauc's line is fitted where α is 30,000 to 200,000 per cm, and no gap is given where it ends well below the cells' lowest transitions. The index is at 633 nm, from ε∞ in a finite field, with that spectrum's dispersion.", "check_against_measurements": {"summary": "Against measurements on dense films and bulk glasses of oxides and oxynitrides, this method's mean error, and its root-mean-square error in a change, were: density 1% low and 5% (45 cases); Young's modulus 18% low and 21% (29 cases); index 1% high and 3% (34 cases); dielectric constant κ 3% low and 37% (76 cases); Tauc gap 13% low and 23% (31 cases, and 1 with no value). Over amorphous materials of all sorts, they were 1% high and 2% for 50 bond lengths, and 1% high and 13% for 53 coordination numbers. No formation energy or thermal conductivity was compared.", "properties": {"density": {"bar": "met", "least_change_taken_as_resolved": "12%"}, "Young's modulus": {"bar": "missed, with an error in a change of 21% (23% among films), against a bar of 11% and 64% for predicting no change", "least_change_taken_as_resolved": "26%"}, "refractive index": {"bar": "missed, with an error in a change of 4.1% among films, against a bar of 3.5% and 19% for predicting no change", "least_change_taken_as_resolved": "7%"}, "dielectric constant κ": {"bar": "missed, with an error in a change of 37% (45% among films), against a bar of 15% and 90% for predicting no change", "least_change_taken_as_resolved": "57%"}, "Tauc gap": {"bar": "missed, with an error in a change of 23%, against a bar of 9% and 39% for predicting no change", "least_change_taken_as_resolved": "26%"}, "mean bond length": {"bar": "missed, with an error in a change of 2.7% among films, against a bar of 2% and 22% for predicting no change", "least_change_taken_as_resolved": "4%"}, "mean coordination number": {"bar": "missed, with an error in a change of 13% (15% among films), against a bar of 10% and 69% for predicting no change", "least_change_taken_as_resolved": "17%"}}}, "atoms_in_the_cell": {"Ba": 2, "Nb": 1, "O": 65, "Ta": 9, "Ti": 19}, "density_g_per_cm3": 5.193, "youngs_modulus_gpa": 84.672, "mean_coordination": 5.71, "mean_bond_length_angstrom": 2.042, "formation_energy_ev_per_atom": -3.191, "bulk_modulus_gpa": 63.445, "shear_modulus_gpa": 33.138, "failures": [], "structure_from_the_learned_potential": {"cubic_cell_side_angstrom": 10.832, "positions_angstrom": {"Ba": [[6.51, 1.924, 3.896], [7.399, 5.496, 2.078]], "Nb": [[7.375, 9.062, 2.828]], "O": [[8.852, 5.487, 8.42], [3.05, 10.724, 9.456], [6.478, 6.938, 9.196], [0.399, 8.532, 2.831], [8.919, 0.516, 5.743], [5.912, 3.845, 8.355], [3.443, 9.052, 3.361], [8.526, 10.627, 2.922], [4.013, 8.087, 9.276], [4.008, 3.103, 3.518], [0.573, 7.186, 4.956], [1.851, 2.144, 10.616], [9.09, 2.672, 3.596], [6.969, 6.454, 6.445], [4.541, 5.916, 7.471], [7.352, 2.232, 6.641], [8.743, 8.531, 4.827], [6.32, 9.777, 4.484], [8.389, 10.822, 0.134], [2.683, 10.127, 5.959], [2.88, 5.401, 9.522], [10.029, 3.529, 6.045], [7.605, 4.396, 10.493], [9.238, 10.651, 8.181], [1.921, 8.322, 8.276], [10.612, 1.334, 1.387], [2.552, 4.086, 7.154], [4.39, 0.934, 0.644], [0.39, 0.521, 4.132], [6.662, 4.535, 4.385], [0.194, 9.613, 6.25], [6.699, 2.151, 0.889], [2.383, 1.876, 5.423], [0.203, 3.844, 8.796], [2.606, 7.263, 6.143], [4.036, 5.46, 4.847], [4.106, 8.906, 0.683], [2.408, 6.59, 2.83], [0.639, 3.154, 2.981], [4.726, 6.272, 0.581], [6.066, 10.339, 1.887], [1.452, 4.59, 4.879], [1.97, 7.484, 0.456], [2.093, 4.425, 1.157], [9.724, 7.883, 7.383], [4.921, 3.368, 6.124], [8.832, 2.502, 8.75], [9.728, 5.605, 3.621], [6.685, 8.001, 1.278], [4.916, 8.479, 6.223], [10.128, 4.003, 0.427], [7.511, 8.884, 7.075], [6.221, 1.453, 9.302], [6.655, 7.427, 3.827], [4.435, 3.48, 10.367], [3.799, 2.245, 8.297], [8.695, 8.183, 9.684], [0.474, 9.58, 10.108], [5.145, 0.613, 6.328], [0.536, 5.965, 7.316], [8.845, 7.9, 2.307], [0.267, 1.449, 7.061], [4.245, 0.524, 3.655], [2.204, 10.094, 1.269], [6.123, 9.686, 10.043]], "Ta": [[4.028, 10.436, 1.966], [0.741, 3.054, 1.078], [9.476, 9.834, 9.815], [4.361, 10.207, 5.208], [3.952, 4.248, 8.451], [8.006, 7.082, 8.09], [2.421, 9.13, 10.11], [5.603, 7.938, 10.585], [0.746, 7.779, 6.83]], "Ti": [[0.716, 4.2, 7.166], [9.317, 1.901, 7.02], [1.234, 0.554, 5.748], [2.959, 5.835, 0.462], [5.677, 5.049, 5.67], [9.919, 1.054, 3.016], [6.575, 0.423, 0.117], [6.294, 3.181, 10.219], [9.16, 9.721, 6.415], [2.036, 8.341, 2.252], [3.436, 1.652, 10.008], [9.283, 4.036, 9.539], [2.318, 6.172, 4.577], [10.332, 3.956, 4.173], [3.825, 7.557, 7.487], [3.264, 3.422, 4.969], [5.814, 2.056, 7.439], [9.945, 7.518, 3.729], [6.72, 8.139, 5.511]]}}, "structure_relaxed_by_dft": {"cubic_cell_side_angstrom": 10.806, "positions_angstrom": {"Ba": [[6.524, 1.904, 3.893], [7.412, 5.472, 2.067]], "Nb": [[7.363, 9.046, 2.81]], "O": [[8.835, 5.463, 8.386], [3.059, 10.695, 9.43], [6.47, 6.915, 9.185], [0.403, 8.54, 2.854], [8.897, 0.522, 5.704], [5.879, 3.842, 8.316], [3.454, 9.039, 3.385], [8.534, 10.587, 2.917], [4.004, 8.061, 9.259], [3.987, 3.122, 3.459], [0.585, 7.168, 4.936], [1.832, 2.144, 10.573], [9.071, 2.647, 3.571], [6.956, 6.434, 6.435], [4.533, 5.9, 7.462], [7.343, 2.226, 6.64], [8.727, 8.508, 4.808], [6.299, 9.744, 4.461], [8.356, 10.799, 0.146], [2.663, 10.085, 5.974], [2.859, 5.414, 9.52], [10.004, 3.515, 6.027], [7.574, 4.409, 10.456], [9.197, 10.668, 8.136], [1.91, 8.297, 8.268], [10.574, 1.318, 1.338], [2.538, 4.087, 7.131], [4.389, 0.943, 0.64], [0.414, 0.505, 4.107], [6.667, 4.518, 4.386], [0.191, 9.592, 6.227], [6.694, 2.16, 0.878], [2.382, 1.862, 5.399], [0.213, 3.832, 8.808], [2.606, 7.235, 6.136], [4.028, 5.436, 4.86], [4.092, 8.899, 0.685], [2.433, 6.576, 2.813], [0.652, 3.1, 2.974], [4.707, 6.268, 0.615], [6.054, 10.325, 1.894], [1.451, 4.566, 4.846], [1.952, 7.486, 0.469], [2.075, 4.417, 1.161], [9.699, 7.871, 7.361], [4.909, 3.324, 6.076], [8.793, 2.496, 8.772], [9.706, 5.572, 3.628], [6.698, 7.981, 1.271], [4.902, 8.453, 6.196], [10.072, 4.023, 0.468], [7.483, 8.865, 7.045], [6.191, 1.447, 9.266], [6.673, 7.392, 3.808], [4.421, 3.478, 10.342], [3.778, 2.25, 8.271], [8.671, 8.193, 9.641], [0.475, 9.588, 10.083], [5.131, 0.598, 6.315], [0.525, 5.94, 7.292], [8.851, 7.869, 2.292], [0.271, 1.459, 7.052], [4.239, 0.544, 3.653], [2.194, 10.075, 1.285], [6.099, 9.666, 10.017]], "Ta": [[4.02, 10.43, 1.965], [0.722, 3.047, 1.07], [9.45, 9.842, 9.78], [4.329, 10.169, 5.181], [3.92, 4.255, 8.448], [7.988, 7.067, 8.063], [2.405, 9.105, 10.088], [5.584, 7.911, 10.571], [0.746, 7.758, 6.806]], "Ti": [[0.701, 4.173, 7.161], [9.278, 1.855, 7.045], [1.23, 0.545, 5.738], [2.94, 5.841, 0.498], [5.679, 5.012, 5.678], [9.922, 1.046, 2.986], [6.547, 0.43, 0.102], [6.284, 3.184, 10.184], [9.131, 9.698, 6.381], [2.031, 8.333, 2.274], [3.421, 1.647, 9.98], [9.263, 4.037, 9.529], [2.317, 6.149, 4.566], [10.307, 3.921, 4.175], [3.823, 7.543, 7.474], [3.255, 3.408, 4.924], [5.781, 2.039, 7.405], [9.919, 7.484, 3.716], [6.698, 8.118, 5.483]]}}, "run_times": ["melt and quench on the learned potential PET-MAD-S 1.6 (with VASP's single points, to correct its pressure), 6 runs (96 to 101 atoms): 7,878 to 14,423 s each on 4 vCPUs (AMD EPYC).", "r²SCAN+rVV10 relaxation in VASP, 6 runs (96 to 101 atoms): 752 to 3,293 s each on 16 vCPUs (AMD EPYC, Intel Xeon).", "r²SCAN response to a field in VASP, 4 runs (96 to 101 atoms): 1,645 to 3,987 s each on 16 vCPUs (AMD EPYC, Intel Xeon).", "r²SCAN+rVV10 force constants in VASP, 4 runs (96 to 101 atoms): 607 to 1,982 s each on 16 vCPUs (AMD EPYC, Intel Xeon).", "r²SCAN+rVV10 elastic constants in VASP, 6 runs (96 to 101 atoms): 1,092 to 4,183 s each on 16 vCPUs (AMD EPYC, Intel Xeon).", "HSE06 levels in VASP, 4 runs (96 to 101 atoms): 340 to 392 s each on 16 vCPUs (AMD EPYC, Intel Xeon).", "r²SCAN optical spectrum in VASP, 4 runs (96 to 101 atoms): 972 to 1,269 s each on 16 vCPUs (AMD EPYC)."]}